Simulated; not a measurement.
{"formula": "C14H7N3O6", "space_group": "P2/c", "property": "Bader charges", "method": {"name": "r²SCAN+rVV10, with Bader's analysis of the density", "program": "our DFT code", "known_error": "In our tests on over 100 crystals, our DFT code's and VASP's mean charges of an element differed by 0.01 e in the median, and by about 0.3 e at most, in perchlorates, where our DFT code's match a calculation with all the electrons."}, "notes": ["Sites are numbered by element in the order of the structure's list, and are given only where an element's atoms differ by 0.05 e or more.", "A Bader charge is not an oxidation state: in a salt it's usually smaller, and in an alloy it also counts how the atoms share the space.", "Our own script averages the atoms' charges, and gives any maximum of the density on a bond between two like atoms of a non-metal or metalloid to those atoms.", "The remaining notes are on the crystal's structure and ground state.", "In a crystal of molecules, the gap in r²SCAN+rVV10 was typically 35 to 45% narrower than by G₀W₀ in our tests."], "values": {"mean_charges_e": {"C": 0.29, "H": 0.12, "O": -0.72, "N": -0.17}, "charges_of_unlike_sites_e": {"C1": 0.46, "C2": 0.07, "C3": -0.02, "C4": -0.03, "C5": 1.49, "C6": 0.0, "C7": 0.26, "C8": 0.05, "H1": 0.15, "H2": 0.07, "H3": 0.1, "H4": 0.17, "O1": -1.21, "O2": -0.48, "O3": -0.48, "N1": -1.3, "N2": 0.39}, "mean_basin_volumes_Å3": {"C": 9.8, "H": 6.0, "O": 16.7, "N": 7.9}}, "structure": {"cell": {"a": 5.013, "b": 12.492, "c": 10.428, "beta": 106.83}, "sites": [["C", "2e", 0, 0.0124, 0.25], ["C", "2e", 0, 0.7894, 0.25], ["C", "4g", 0.0823, 0.49, 0.2063], ["C", "4g", 0.0844, 0.3003, 0.2074], ["C", "4g", 0.1458, 0.1882, 0.181], ["C", "4g", 0.1692, 0.3944, 0.1617], ["C", "4g", 0.2281, 0.1529, 0.8238], ["C", "4g", 0.2354, 0.042, 0.8246], ["H", "2e", 0, 0.7031, 0.25], ["H", "4g", 0.1475, 0.435, 0.6724], ["H", "4g", 0.2989, 0.3939, 0.0946], ["H", "4g", 0.4183, -0.0016, 0.8811], ["O", "4g", 0.29, 0.1528, 0.1159], ["O", "4g", 0.3193, 0.1596, 0.5406], ["O", "4g", 0.4608, 0.3097, 0.9044], ["N", "2e", 0, 0.1254, 0.25], ["N", "4g", 0.4742, 0.2118, 0.9024]], "relaxed_in": "r²SCAN+rVV10", "starting_structure": "a measured one from the Crystallography Open Database"}, "ground_state": {"method": "r²SCAN+rVV10", "program": "our DFT code", "energy_above_hull_meV_per_atom": 435, "magnetic_order": "none"}, "notes_on_the_results": {"notes": ["The basins leave out 3% of the cell, where the density is under 0.001 electrons per bohr³."]}, "run_times": {"this_property": ["Our DFT code, r²SCAN+rVV10 single point with Bader charges (60 atoms, 81 k-points): 27 s on 16 vCPUs (AMD EPYC)."]}}